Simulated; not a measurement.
{"formula": "Sc4IrSb", "space_group": "P2_1/m", "property": "orbital make-up of the electronic states", "method": {"name": "r²SCAN, with Löwdin's projections of the states", "program": "our DFT code", "known_error": "In our tests on 61 crystals, our DFT code and VASP agreed within 0.05 eV on a centre and 1 point on a share nine times in ten, but another choice of orbitals often changes a share by 10 to 60% of itself, and typically moves a centre by 0.1 eV, or by 0.3 for an early metal's d and 0.7 for a metal's p."}, "notes": ["Our DFT code projects the states on free atoms' orbitals, made orthogonal by Löwdin's method, and our own script averages over energy, so counts and shares are approximate.", "A shell's centre is the mean energy of the middle 80% of its filled states, over all its element's atoms, and its marks are the means around their 10% and 90% points. Its count includes its share of the bonds, so a formally empty shell has one too.", "Energies are from the Fermi level, and states are counted down to −12 eV, or −17 for Sc 3d, Sb 5s and Sb 5p. A shell may have gaps between its marks, so its centre is a mean and needn't be a level. Weight in a distant band can pull a mark far out, and the centre too.", "Densities of states are of both spins, and are converged to about 5%, except beside narrow peaks and in dips. Those at the Fermi level are averaged over about 0.1 eV, so beside a steep edge they take in its tail.", "The rest of the states lies in shells that aren't named, such as most elements' outer s, or in no orbital, as between the atoms. Most metals' empty p shells aren't projected on, so their neighbours' counts and shares take in part of that weight.", "The d shell of Sc is wide enough to take in part of the neighbours' states, so its weight in the filled states and at the Fermi level can be too high.", "These states are calculated without spin–orbit coupling, which would split Ir 5d and Sb 5p."], "caution": "The crystal's structure or ground state is in some doubt; see the notes after the results.", "structure": {"cell": {"a": 5.319, "b": 6.056, "c": 8.066, "beta": 99.36}, "sites": [["Sc", "2e", 0.1438, 0.25, 0.0524], ["Sc", "2e", 0.7898, 0.25, 0.657], ["Sc", "4f", 0.3204, 0.5091, 0.7469], ["Ir", "2e", 0.6389, 0.25, 0.9626], ["Sb", "2e", 0.2271, 0.25, 0.4233]], "relaxed_in": "r²SCAN", "starting_structure": "a calculated one from the Alexandria database"}, "values": {"filled_shells": {"Sc 3d": {"electrons_per_atom": 1.9, "centre_eV": -1.96, "lower_mark_eV": -4.3, "upper_mark_eV": -0.2}, "Ir 5d": {"electrons_per_atom": 8.1, "centre_eV": -3.16, "lower_mark_eV": -3.9, "upper_mark_eV": -2.2}, "Sb 5s": {"electrons_per_atom": 1.6, "centre_eV": -10.25, "lower_mark_eV": -10.7, "upper_mark_eV": -8.1}, "Sb 5p": {"electrons_per_atom": 4.0, "centre_eV": -3.52, "lower_mark_eV": -4.9, "upper_mark_eV": -1.9}}, "states_at_the_fermi_level_per_eV_per_atom": 0.78, "mean_states_per_eV_per_atom_in_ranges_from_the_fermi_level": {"−1.5 to 0 eV": 0.59, "−0.3 to 0 eV": 0.68, "0 to 0.3 eV": 0.88, "0 to 1.5 eV": 1.2}, "shares_at_the_fermi_level_percent": {"Sc 3d": 76, "Ir 5d": 5, "Sb 5p": 2, "the rest": 16}, "states_at_the_fermi_level_per_eV_per_atom_of_its_element": {"Sc 3d": 0.9, "Ir 5d": 0.26, "Sb 5s": 0.02, "Sb 5p": 0.1}}, "ground_state": {"method": "r²SCAN", "program": "our DFT code", "energy_above_hull_meV_per_atom": 98, "magnetic_order": "ferromagnetic", "kind_of_order_is_decided_in_this_method": false}, "notes_on_the_results": {"notes": ["Within 1.5 eV of the Fermi level the density of states, per eV and atom and averaged over about 0.1 eV, is highest (1.44) at +1.30 eV. Within 1.5 eV of the Fermi level it is lowest (0.41) at the lower end of that range.", "The remaining notes are on the crystal's structure and ground state.", "The magnetic order is undecided, since the lowest states are too close to rank with confidence. DFT often gives a metal weak moments that the real one lacks, so this one's may not be real."]}, "run_times": {"this_property": ["Our DFT code, r²SCAN single point with density of states, 2 runs (12 atoms, 210 k-points, 1,287-point k-mesh for the density of states, spin-polarised): 2.9 to 4.0 min each on 16 vCPUs (Intel Xeon)."]}}